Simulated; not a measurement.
{"property": "migration barrier, by several methods", "host": "GeO2", "host_structure": "α-quartz", "defect": "interstitial Pd", "charge": 2, "unpaired_electrons": 0, "definition": "The highest point of the lowest path that was found on which the guest can travel without end in at least one direction, counted from the defect's lowest form (a form is a relaxed local minimum), at a fixed charge and spin. As for diffusion in equilibrium, the path needn't pass through that form, though a guest that starts there has to get out of it first. The guest may take a host atom's site while that atom stays beside it (within 3.3 Å for the lowest form, unless the path has a lower one, and about 4.7 Å on the way, or 0.3 Å more in the larger cell). It leaves out the energy to form the defect, and any trapping at others. That path is r²SCAN's, for travel along [0 0 1]. A rough first look in r²SCAN tried the charges +2, +1 and 0. This one was taken as the lowest of those over part of the gap. It needn't be the stable one at a given Fermi level.", "in_every_method": "The structures are r²SCAN's, in fixed supercells on the host's r²SCAN lattice, and the other methods' values are at those. A method shares the doubts of those that it builds on. There is no zero-point, thermal or spin–orbit term, and the two functionals have no added dispersion term. The values are for supercells with no spin polarisation, and a state with opposite moments on two parts of the defect can be lower. A charged cell has a uniform background, and no correction, which would nearly cancel in a barrier.", "check_against_measurements": "The only measured barriers of interstitials in oxides were of H, Li and He in TiO₂, SnO₂ and In₂O₃. The methods agreed far better with each other than with those. The search can miss a lower form or path, which no later method would mend, and a measured barrier can include trapping or be along a harder direction.", "methods": [{"method": "r²SCAN", "program": "dft", "how": "Plane-wave PAW DFT, on the host's r²SCAN lattice, with the supercell fixed and all atoms free. Forms were relaxed from many starts and joined by climbing-image elastic bands, in r²SCAN at 420 eV, in 72 sites with one mean-value k-point. The search then went on from its low forms and hops in 243 sites with the Γ point. In all it took 139 relaxations and 115 bands in r²SCAN. r²SCAN's barrier is from single points on the deciding structures, at 520 eV with one mean-value k-point. Those runs were made earlier, and aren't among the times below.", "known_error": "It missed 5 measured barriers in oxides by 0.42 eV on average (at worst 1.16 too low).", "barrier_eV": 0.9}, {"method": "HSE06", "program": "dft", "how": "r²SCAN's value, plus the change from r²SCAN to HSE06 in self-consistent single points, in 72 sites at 520 eV with one mean-value k-point.", "known_error": "It missed 5 measured barriers in oxides by 0.44 eV on average (at worst 1.17 too low).", "barrier_eV": 0.86}, {"method": "RPA+ on r²SCAN's orbitals", "program": "dft", "how": "r²SCAN's value, plus the change from r²SCAN to exact exchange with random-phase correlation and a local short-range correction, evaluated once on r²SCAN's orbitals. That is for the whole cell of 72 sites at 500 eV, without the cores' correlation, at the one k-point (½, ½, 0).", "known_error": "It missed 5 measured barriers in oxides by 0.47 eV on average (at worst 1.16 too low). Another k-point moved its change by up to 0.24 eV in a test with a small gap, and by 0.03 or less in four others.", "barrier_eV": 0.89, "each_run_with_its_scf": ["15.9 minutes on 32 vCPUs, with 20 GiB", "16.4 minutes on 32 vCPUs, with 20 GiB"]}, {"method": "RPA+ on HSE06's orbitals", "program": "dft", "how": "HSE06's value, plus the change from HSE06 to exact exchange with random-phase correlation and a local short-range correction, evaluated once on HSE06's orbitals. That is for the whole cell of 72 sites at 500 eV, without the cores' correlation, at the one k-point (½, ½, 0).", "known_error": "It missed 5 measured barriers in oxides by 0.47 eV on average (at worst 1.16 too low). Other k-points moved its change by up to 0.05 eV in five hops in Si and Ge.", "barrier_eV": 0.9, "each_run_with_its_scf": ["16.9 minutes on 32 vCPUs, with 24 GiB", "19.1 minutes on 32 vCPUs, with 24 GiB"]}, {"method": "CCSD(T) embedded in RPA+", "program": "dft", "how": "The value in RPA+ on HSE06's orbitals, plus the change when coupled cluster with singles, doubles and perturbative triples replaces it for a region around the defect, in the same cell and at the same k-point. It keeps about 8 to 11 virtual natural orbitals for each occupied one, with an MP2 correction for more. The rest of the crystal stays in RPA+.", "known_error": "It missed 5 measured barriers in oxides by 0.46 eV on average (at worst 1.13 too low). A larger region or more virtual orbitals moved it by up to 0.03 eV in five simple closed-shell hops.", "why_null": "It wasn't run, since a region of whole shells, with all the nearest neighbours of the atoms that change, would have over about 48 occupied orbitals, the limit that was set for these machines' memory.", "barrier_eV": null}], "structures": {"about": "r²SCAN's places in the smaller cell, in Å, of the atoms near the change, at the minimum and then at the saddle, where like atoms are paired by nearness. The saddle needn't lie beside the minimum, so the arrows needn't show a single hop, and an atom's periodic image may be nearer to the guest than the place that is shown.", "unit_cell_ang": [[4.986, 0.0, 0.0], [-2.493, 4.318, 0.0], [0.0, 0.0, 5.677]], "supercell_ang": [[9.973, 0.0, 0.0], [-4.986, 8.637, 0.0], [0.0, 0.0, 11.354]], "atoms": ["Pd 0.00 0.00 0.00 → -0.21 -0.63 0.57", "O -1.11 0.12 -1.89 → -1.49 0.20 -2.39", "O 0.66 -0.90 1.89 → 0.83 -1.47 2.16", "Ge -2.59 0.55 -0.95 → -2.53 0.71 -1.10", "Ge -0.69 -1.41 -2.80 → -0.82 -1.34 -2.87", "Ge 1.77 -1.97 0.95 → 2.01 -2.03 0.87", "Ge -0.87 -1.31 2.80 → -0.73 -1.44 3.08", "O -1.72 -2.05 1.47 → -1.68 -1.58 1.52", "O -1.62 1.06 0.51 → -1.37 1.13 0.19", "O 1.73 -0.87 -0.51 → 1.68 -0.62 -0.24", "O -0.91 -2.52 -1.47 → -0.80 -2.27 -1.35", "O -1.44 0.26 3.30 → -1.13 0.16 3.58", "O 0.94 -1.12 -3.30 → 0.82 -1.10 -3.39", "O 1.62 1.77 -1.48 → 1.54 1.92 -1.42", "O 0.73 2.29 1.48 → 0.90 2.26 1.43", "O -1.41 0.99 -5.24 → -1.45 0.98 -5.11", "O 1.07 -3.45 0.44 → 1.37 -3.47 0.20", "O -3.54 1.80 -1.61 → -3.52 2.05 -1.54", "O 3.33 -2.16 1.61 → 3.58 -2.15 1.51", "O -3.53 -0.80 -0.44 → -3.51 -0.56 -0.44", "O -1.55 -1.88 -4.23 → -1.67 -2.14 -4.16", "Ge -0.90 2.67 1.02 → -0.72 2.63 0.90", "Ge 2.77 0.55 -1.02 → 2.68 0.70 -0.96", "O -0.85 -2.29 4.23 → -1.01 -2.66 4.22", "O 1.01 -4.07 3.34 → 1.13 -4.22 3.37", "O 1.56 -0.72 5.25 → 1.48 -0.83 5.17", "O -4.03 -1.16 -3.33 → -4.16 -1.13 -3.40", "O -1.58 3.11 -3.31 → -1.67 3.27 -3.37", "O 3.48 0.18 3.31 → 3.44 0.13 3.31"]}, "run_times": ["r²SCAN single point, in the DFT code, 2 runs (73 atoms): 10 s each on 16 vCPUs (AMD EPYC).", "HSE06 single point, in the DFT code, 2 runs (73 atoms): 32 to 41 s each on 16 vCPUs (AMD EPYC).", "RPA+ single point on r²SCAN's orbitals, in the DFT code, 2 runs (73 atoms): 956 to 986 s each on 32 vCPUs (AMD EPYC).", "RPA+ single point on HSE06's orbitals, in the DFT code, 2 runs (73 atoms): 1,018 to 1,144 s each on 32 vCPUs (AMD EPYC)."]}